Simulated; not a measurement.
{"formula": "AgSn4Se5", "space_group": "I4/m", "property": "plasma frequency and Fermi velocity", "method": {"name": "r²SCAN+rVV10", "program": "The DFT code and BoltzTraP2 26.3.1", "known_error": "In our tests on 28 metals, its plasma frequencies missed the measured ones by 13% in the median and were mostly too high, most of all in the magnets Fe and FeSn, at 1.7 and 2.6 times the measured."}, "notes": ["BoltzTraP2 interpolated the bands from 914 irreducible k-points. The sums over the Fermi surface are at 300 K, without spin–orbit coupling. The plasma frequency is Drude's, unscreened. All electrons are taken to have one mean free path λ, which isn't calculated. Correlations that make electrons heavier are left out."], "values": {"plasma_frequency_eV": 3.29, "rms_fermi_velocity_1e5_m_per_s": 6.16, "resistivity_times_mean_free_path_1e-16_ohm_m2": 29.3, "lowest_plasma_frequency_eV": 2.74, "highest_plasma_frequency_eV": 4.17, "resistivity_times_mean_free_path_along_best_axis_1e-16_ohm_m2": 18.2, "resistivity_times_mean_free_path_along_worst_axis_1e-16_ohm_m2": 42.4}, "structure": {"cell": {"a": 9.29, "c": 5.826}, "sites": [["Ag", "2a", 0, 0, 0], ["Sn", "8h", 0.2017, 0.4051, 0], ["Se", "2b", 0, 0, 0.5], ["Se", "8h", 0.0966, 0.7021, 0]], "relaxed_in": "r²SCAN+rVV10", "starting_structure": "a calculated one from the Alexandria database"}, "ground_state": {"method": "r²SCAN+rVV10", "program": "dft", "energy_above_hull_meV_per_atom": 35, "magnetic_order": "none"}, "notes_on_the_results": {"notes": ["The plasma frequency is 2.74 eV in the ab plane and 4.17 along c, with a root mean square of 3.29. On their own k-mesh, these sums have 0.27 states per eV and atom at the Fermi level.", "The resistivity times λ is 42.4 × 10⁻¹⁶ Ω m² in the ab plane and 18.2 along c, with a harmonic mean of 29.3."]}, "run_times": {"this_property": ["r²SCAN+rVV10 single point with band energies, 7 runs (10 atoms, 180 k-points): from 9 s (bands at 50 k-points) to 37 s (bands at 914 k-points) on 16 vCPUs (AMD EPYC), summing to 2.7 min.", "BoltzTraP2, band interpolation and Boltzmann transport, 4 runs (10 atoms, 4 bands): from 3 s (50 irreducible k-points) to 6 s (914 irreducible k-points) on 4 vCPUs (Intel Xeon), summing to 18 s.", "Together these used 45 vCPU-minutes."]}}